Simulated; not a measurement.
{"formula": "MnCoAs2", "space_group": "Pmc2_1", "property": "electric field gradients and quadrupole couplings", "method": {"name": "r²SCAN", "program": "dft", "known_error": "In our tests on 74 crystals, none a known magnet or with a U, 83 quadrupole couplings lay typically 10% from the measured ones, but small ones can be far off, and in four salts with nearly degenerate d orbitals Fe's Mössbauer splittings were mostly 1.6 to 3 times too large."}, "notes": ["The gradients are for atoms at rest. Vzz is the tensor's principal value of largest size. A coupling is the size of eQVzz/h, for the isotope's tabulated quadrupole moment Q (Stone, IAEA, INDC(NDS)-0833, 2021). A site's number counts its element's sites in the structure's order.", "The remaining notes are on the crystal's structure and ground state.", "r²SCAN puts the magnetic metals Cr, Fe and Co too low in energy beside many of their compounds, so one that has been made can seem unstable, most of all where that element is among its competing phases.", "r²SCAN can give a metal moments that are too large, or that the real one lacks, and can choose the wrong order."], "caution": "Some of these results are doubtful; see the notes after them.", "structure": {"cell": {"a": 3.57, "b": 6.181, "c": 5.337}, "sites": [["Mn", "2a", 0, 0.0363, 0], ["Co", "2b", 0.5, 0.4706, 0.0101], ["As", "2a", 0, 0.3471, 0.2889], ["As", "2b", 0.5, 0.1833, 0.7165]], "relaxed_in": "r²SCAN", "starting_structure": "a calculated one from the Open Quantum Materials Database"}, "values": {"sites": {"Mn": {"Vzz_1e21_V_per_m2": -3.28, "asymmetry": 0.29, "isotope": "55Mn", "quadrupole_coupling_size_MHz": 26.2, "highest_NQR_line_MHz": 7.72}, "Co": {"Vzz_1e21_V_per_m2": 1.77, "asymmetry": 0.99, "isotope": "59Co", "quadrupole_coupling_size_MHz": 18.0, "highest_NQR_line_MHz": 3.45}, "As1": {"Vzz_1e21_V_per_m2": 9.16, "asymmetry": 0.21, "isotope": "75As", "quadrupole_coupling_size_MHz": 68.9, "highest_NQR_line_MHz": 34.7}, "As2": {"Vzz_1e21_V_per_m2": 7.79, "asymmetry": 0.08, "isotope": "75As", "quadrupole_coupling_size_MHz": 58.6, "highest_NQR_line_MHz": 29.3}}}, "ground_state": {"method": "r²SCAN", "program": "dft", "energy_above_hull_meV_per_atom": 83, "magnetic_order": "antiferromagnetic"}, "notes_on_the_results": {"notes": ["By Löwdin's projections, As1's p orbital along the axis of Vzz holds 1.15 electrons, and the two across it 1.27 each on average; As2's p orbital along the axis of Vzz holds 1.21 electrons, and the two across it 1.32 each on average. These counts move charge from anions to cations, so they compare only between sites with like neighbours, and to about 0.03 electron. In our tests an imbalance of under 0.2 electron followed the gradient poorly.", "At Mn and Co, a coarser mesh of k-points may change the gradient by up to a quarter, or by 0.04 × 10²¹ V/m² where it is small.", "The gradients are those of the magnetic state, whose order, uneven filling of the orbitals or slight distortion can give a site a gradient or an asymmetry that the structure's symmetry forbids. Where it makes a site's atoms differ, the largest is given. Vzz runs from +8.08 to +9.16 at As1, from −4.17 to +7.79 at As2, from −3.28 to −3.11 at Mn and from +1.67 to +1.77 at Co. An NQR line leaves out the hyperfine field of that order, which would split it.", "Where the asymmetry is near 1, Vzz's sign and axis say little."]}, "run_times": {"this_property": ["r²SCAN single point with electric field gradients, 2 runs (16 atoms, spin-polarised): 2.4 min (378 k-points) and 3.9 min (792 k-points) on 16 vCPUs (AMD EPYC).", "r²SCAN single point (16 atoms, 360 k-points, spin-polarised): 2.4 min on 16 vCPUs (AMD EPYC).", "Together these used 2.3 vCPU-hours."]}}